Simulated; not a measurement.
{"formula": "Na3Ce2PrS6", "space_group": "C2/m", "property": "refractive index and optical absorption", "method": {"name": "r²SCAN by independent particles, moved to HSE06's gap, without excitons, local fields, phonons or spin–orbit coupling", "program": "our DFT code", "known_error": "We have no test on magnets or with 4f electrons held in the core, and in our tests on 54 other crystals with direct gaps over 1.2 eV, it missed the refractive index measured below the gap by 3% on average."}, "notes": ["Spin–orbit coupling, which is left out, splits a partly filled f shell, and may change the gap and this spectrum markedly.", "The onsets share the error of HSE06's gap. We have no test on such magnets, and in our tests on 44 magnetic insulators of 3d metals HSE06 missed the measured gap by 0.7 eV on average.", "Coordinates of k are in the reciprocal axes of the conventional cell.", "The remaining notes are on the crystal's structure and ground state.", "Pr is calculated as trivalent, with its 4f electrons held in the core, so their moment and levels are left out. Its PAW file is pslibrary's, regenerated with an added f projector that was set by agreement with VASP.", "r²SCAN leaves the 4f electron of trivalent Ce at the Fermi level, which can make an insulator a metal. A partly filled 4f shell has several states in r²SCAN, and a calculation can end in one that is up to 0.1 eV per atom above the lowest.", "Beside the open 4f shell of trivalent Ce, Eu or Yb, the gap in r²SCAN usually opens at the 4f levels, and was 4 to 8 times too narrow in our tests on five oxides.", "r²SCAN can choose the wrong magnetic order, or give one to a crystal that really has none."], "caution": "Some of these results are doubtful; see the notes after them.", "structure": {"cell": {"a": 7.216, "b": 12.498, "c": 7.052, "beta": 109.94}, "sites": [["Na", "2a", 0, 0, 0], ["Na", "4g", 0, 0.3333, 0], ["Ce", "4h", 0, 0.1667, 0.5], ["Pr", "2d", 0, 0.5, 0.5], ["S", "4i", 0.2444, 0, 0.7359], ["S", "8j", 0.2456, 0.3329, 0.7355]], "relaxed_in": "r²SCAN", "starting_structure": "a calculated one from the Alexandria database"}, "values": {"refractive_index_at_long_wavelengths": 2.07, "electronic_permittivity": 4.29, "refractive_index_at_589_nm": 2.14, "refractive_index_at_589_nm_by_polarisation": {"perpendicular to the ab plane": 2.05, "along b": 2.18, "along a": 2.18}, "birefringence_at_long_wavelengths": 0.113, "birefringence_at_589_nm": 0.134, "abbe_number": 20, "onset_of_direct_absorption_at_1_per_μm_eV": 2.9, "onset_above_band_gap_eV": 0.06, "onset_of_direct_absorption_at_10_per_μm_eV": 5.31, "direct_absorption_at_589_nm_per_μm": 0, "efficiency_of_an_ideal_solar_cell_0.5_μm_thick_by_direct_absorption_percent": 5.0}, "ground_state": {"method": "r²SCAN", "program": "our DFT code", "energy_above_hull_meV_per_atom": 0, "magnetic_order_without_the_4f_moments_of_Pr": "ferromagnetic", "kind_of_order_is_decided_in_this_method": false}, "notes_on_the_results": {"notes": ["Every transition is moved up by 2.08 eV, which makes the least direct gap 2.87 eV, as in HSE06. The band gap in HSE06 is 2.84 eV, and without phonons nothing is absorbed between the two.", "The transition across r²SCAN's least direct gap, at the zone-boundary point k = (0, 1, 0), is weak: its Kane energy 2|p|²/m is 0.03 eV, as a mean over polarisations. The first transition at that point whose mean Kane energy is 1 eV or more lies 2.48 eV higher.", "The polarisations' onsets lie close together: their spread, from where one reaches 1 per μm to where all do, is 0.07 eV.", "Up to 10 eV, the mean ε₂, smoothed by 0.1 eV, has peaks of 0.42 at 3.1 eV, 6.1 at 6.0 eV and 8.9 at 8.7 eV.", "Sunlight (AM1.5G) offers 2.8 mA/cm² above the band gap of 2.84 eV, of which a film 500 nm thick on a mirror, with no reflection at its front, absorbs 2.2. With only the radiative loss of a perfect absorber with that gap, a film's efficiency would be 5.0%. That is as uncertain as the absorption near the edge.", "The shift exceeds the gap that it corrects, so the strength of the absorption near the edge is uncertain. Where that absorption is strong, the index is uncertain too, even at long wavelengths. In a magnet one shift for all transitions is crude, and those within an ion's own shell, which colour many such crystals, are missing. The 4f electrons of Pr are held in the core, so every transition from or to them is missing, and the real crystal can absorb light below these onsets. r²SCAN misplaces the f levels of Ce, so the transitions from or to them are unreliable.", "The remaining notes are on the crystal's structure and ground state.", "The magnetic order is undecided, since the lowest states are too close to rank with confidence.", "The gap depends on the order: in r²SCAN and on the same k-points, another state, with opposed spins and no net moment, has a gap that is 0.12 eV wider."]}, "run_times": {"this_property": ["Our DFT code, HSE06 single point with band energies (12 atoms, 3×3×3 k-mesh, bands at 6 k-points, spin-polarised): 6.0 min on 16 vCPUs (Intel Xeon).", "Our DFT code, r²SCAN single point with independent-particle optics, 2 runs (12 atoms, 150 k-points, spin-polarised): 99 s (1 k-point for the optics, 48 empty bands) and 10 min (84 empty bands, k·p interpolation between the k-points) on 16 vCPUs (Intel Xeon).", "Together these used 4.8 vCPU-hours."]}}